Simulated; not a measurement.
{"formula": "ZrAu5", "space_group": "C2/m", "property": "optical response and colour of a metal", "method": {"name": "r²SCAN", "program": "dft", "known_error": "In our tests on 21 metals, its reflectance near 633 nm missed the measured one by 4 percentage points in the median, but by 19 to 28 in copper, TiN and AuAl₂, and in an earlier test by 38 in VN."}, "notes": ["The spectrum is that of independent particles, without local fields or spin–orbit coupling. The free electrons' damping isn't calculated, but taken as 0.1 eV. The transitions between bands are smeared by 0.1 eV, and their lifetimes, which would smooth peaks and dips, are left out.", "A reflectance is a flat surface's at normal incidence, and the colour is that of its mirror reflection in daylight. They and ε are means over polarisations. The film is free-standing and has that mean ε, and the sunlight is AM1.5G. The sphere is far smaller than the wavelength, and a value for a range is a mean over photon energy. The dip is the lowest clear local minimum from 390 to 750 nm, and its place is only rough.", "r²SCAN puts the filled d bands of Au too high, so any transitions from them begin too low, in a true metal by some tenths of an eV.", "The lowest plasmon is taken as the first energy at which ε₁ rises through zero with an ε₂ under 2, or under 5 if that zero is sharp. The strongest peak of energy loss can lie far higher. Over 8 eV ε₁ often grazes zero, so the plasmon can be many eV wide, and another zero could have counted. Its energy hasn't been tested against measurement."], "caution": "The crystal's structure or ground state is in some doubt; see the notes after the results.", "values": {"unscreened_plasma_energy_of_free_electrons_eV": 4.76, "least_unscreened_plasma_energy_over_polarisations_eV": 4.17, "polarisation_of_plasmon_and_onset": "in the direction in which the crystal conducts best", "lowest_plasmon_eV": 10.69, "interband_onset_eV": null, "reflectance_percent": {"450 nm": 47, "550 nm": 44, "633 nm": 47, "650 nm": 48}, "permittivity_at_633_nm": {"ε1": 3.6, "ε2": 14}, "dip_in_reflectance": {"wavelength_nm": 540, "reflectance_percent": 44}, "interband_ε2": {"0.5 eV": 40, "0.75 eV": 35, "1 eV": 29, "1.25 eV": 24, "1.5 eV": 17, "2 eV": 13, "3 eV": 18, "5 eV": 8.1}, "colour_CIELAB": {"L*": 73, "a*": 3, "b*": -2, "C*": 3}, "sunlight_absorbed_by_an_opaque_piece_percent": 44, "daylight_through_a_10_nm_film_percent": 29, "width_of_hyperbolic_range_eV": 0.0, "absorption_of_a_small_sphere_in_water_um2_per_um3": {"400 to 700 nm": 13, "700 to 1350 nm": 6.1}, "mean_interband_ε2_from_800_to_2500_nm": 28}, "structure": {"cell": {"a": 9.258, "b": 3.954, "c": 6.249, "beta": 106.85}, "sites": [["Zr", "2a", 0, 0, 0], ["Au", "2c", 0, 0, 0.5], ["Au", "4i", 0.3294, 0, 0.1644], ["Au", "4i", 0.3428, 0, 0.6717]], "relaxed_in": "r²SCAN", "starting_structure": "a calculated one from the Alexandria database"}, "ground_state": {"method": "r²SCAN", "program": "dft", "energy_above_hull_meV_per_atom": 71, "magnetic_order": "none"}, "notes_on_the_results": {"notes": ["The free electrons' plasma energy is 4.76 eV (5.4 nearly perpendicular to the ab plane, 4.6 along b and 4.2 at 7° from a). The plasmon is given for light polarised in the direction in which the crystal conducts best. That polarisation's ε₁ first rises through zero at 2.10 eV, but with an ε₂ of 9.8 that is too damped to count as a plasmon. The lowest zero that is sharp, or has little loss, is the plasmon at 10.69 eV.", "Up to 8 eV, the mean ε₂ of the transitions between bands has a local peak of 20 at 3.2 eV. For light polarised in the direction in which the crystal conducts best, the ε₂ of the transitions between bands is already over 1 at 0.3 eV, the lowest energy that is looked at, so no onset is given. A clear window, in which it stays under 1 just above the plasmon, is looked for only where the plasmon lies under 5 eV.", "At 633 nm, by axis, ε is −2.7 + 11i nearly perpendicular to the ab plane, 0.51 + 15i along b and 13 + 16i at 6° from a. Depending on the polarisation, the reflectance runs from 45 to 49%, a contrast of 5 points by the unrounded values.", "The absorption of a small sphere of it in water has no strong, clear peak between 0.5 and 5 eV, but rises to 63 μm² per μm³ by 5 eV. The sphere's plasmon needs ε₁ near −3.5 and a small ε₂.", "From 0.94 eV to 2.09 eV, ε₁ is negative for one polarisation and positive for another, and that is the widest of several such stretches. But to count as hyperbolic it has to be larger in size than ε₂ in both, and no such range is 0.05 eV wide. Within that stretch it comes nearest at 1.49 eV, where ε is −9.9 + 17i perpendicular to the ab plane and 8.6 + 15i along a.", "The remaining notes are on the crystal's structure and ground state.", "Another structure of this formula, one from Alexandria in space group P-62m, lies 17 meV per atom below the crystal."]}, "run_times": {"this_property": ["r²SCAN single point with independent-particle optics (6 atoms, 576 k-points, 93 bands, k·p interpolation between the k-points): 3.2 min on 4 vCPUs (AMD EPYC)."]}}